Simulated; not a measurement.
{"formula": "HgBeS2", "space_group": "I-42d", "property": "doping limits", "method": {"name": "r²SCAN supercells of the charged native defects, at one k-point, corrected for their size, and set against HSE06's band edges", "program": "VASP 6.6.1, with our DFT code for the band edges and the permittivity, and pydefect 0.10.1 for the correction", "known_error": "Where two crystals' limits differed by 0.75 eV or more, the one with the lower value had reached the higher measured carrier density in 26 of 26 p-type pairs, mostly against three oxides, and 36 of 47 n-type ones, and in wide gaps the limits can be too hopeful by 0.7 eV or more."}, "notes": ["The limits are from vacancies of Hg, Be and S; interstitial Hg, Be and S; the antisites S on Hg, S on Be, Hg on S and Be on S. Net charges are in brackets, with any spin. With its electrons paired, each is taken at its usual charges, or, if it has none, at growing charges of both signs, up to one that is too great for it, and beyond 4 only as far as its ions' full charges lead. Unpaired electrons are tried where one of those states has a level for them. A listed state needn't be the defect's stable one anywhere in the gap, and at a high charge may include carriers that the host traps beside it. The supercell has 48 atoms, and its images lie 10.1 Å apart. There, at one mean-value k-point, away from Γ, VASP relaxed 58 defect structures with PBEsol, and then, with r²SCAN, each defect's best at each charge that it held. A relaxation stops, often at its first step in the second functional, once it is predicted to gain under 4 meV more in the first or 8 meV in the second, and that gain is counted. One that runs out of steps may have up to 50 meV left. The size correction (after Kumagai and Oba) uses a static permittivity of 12.8 to 19.1 by axis.", "A limit is the Fermi level at which the first of these native defects costs nothing, and says nothing of whether a dopant dissolves or is shallow.", "The remaining notes are on the crystal's structure and ground state.", "The gap in r²SCAN is typically 20 to 30% too narrow, by our tests."], "values": {"host_band_gap_eV": 2.5, "p_type_limit_above_valence_band_eV": 0.08, "n_type_limit_below_conduction_band_eV": 0.49, "growth_for_these_limits": "the best for each doping"}, "structure": {"cell": {"a": 5.481, "c": 10.228}, "sites": [["Hg", "4a", 0, 0, 0], ["Be", "4b", 0, 0, 0.5], ["S", "8d", 0.3182, 0.25, 0.125]], "relaxed_in": "r²SCAN", "starting_structure": "a calculated one from the Alexandria database"}, "ground_state": {"method": "r²SCAN", "program": "our DFT code", "energy_above_hull_meV_per_atom": 45, "magnetic_order": "none"}, "notes_on_the_results": {"notes": ["Aligned by the mean electrostatic potential, HSE06's valence-band top lies 0.40 eV below r²SCAN's, and its conduction-band bottom 0.18 eV above r²SCAN's, whose gap is 1.91 eV with the supercell's settings. These values leave out spin–orbit coupling, which hardly changes the ground state's gap. The chemical potentials are bounded by the crystal's competing phases, calculated in our DFT code with r²SCAN at 0 K. Any lower form of its own formula is ignored. These energies put the crystal 45 meV per atom above its competing phases of other formulas, so it is taken as level with them, which narrows the chemical potentials' range or fixes them.", "p-type limit: 0.08 eV, counted from the valence-band top into the gap. With the Fermi level there, the S vacancy (2+) costs nothing. The mean of this limit and that from DD-RSH-CAM's edge is too near zero to tell whether p-type doping is hindered. This is with chemical potentials, counted from the elements at 0 K, of −0.48 eV for Hg, −2.44 eV for Be and 0.00 eV for S, in equilibrium with elemental S, solid BeS from the Materials Project and solid HgS from the Materials Project.", "In that growth, with the Fermi level at the valence-band top, the formation energies, in the order in which the donors would pin it, are −0.16 eV for the S vacancy (2+), 0.02 eV for S on Be (4+), 0.10 eV for Hg on S (2+), 0.18 eV for interstitial Be (2+), 0.27 eV for interstitial Hg (2+), 0.53 eV for S on Be (3+, spin 1/2), 0.98 eV for Be on S (4+), 0.52 eV for S on Be (2+), 0.86 eV for S on Hg (2+), 1.46 eV for S on Hg (3+, spin 1/2), 1.90 eV for Be on S (3+, spin 1/2), 1.02 eV for S on Hg (+, spin 1/2), 2.38 eV for Be on S (2+), 1.30 eV for the S vacancy (+, spin 1/2), 1.32 eV for S on Be (+, spin 1/2), 2.03 eV for Hg on S (+, spin 1/2), 2.29 eV for interstitial Hg (+, spin 1/2) and 3.96 eV for Be on S (+, spin 1/2). Where a defect costs more at a greater charge, by these energies it never takes that charge with the Fermi level in the gap. Around the S vacancy (2+), its 2 nearest Be (at first 2.12 Å away) move about 0.55 Å outwards, and its 2 nearest Hg (at first 2.56 Å away) move about 0.45 Å outwards.", "n-type limit: 0.49 eV, counted from the conduction-band bottom into the gap. With the Fermi level there, the Hg vacancy (2−) costs nothing. This is with chemical potentials, counted from the elements at 0 K, of 0.00 eV for Hg, −1.96 eV for Be and −0.48 eV for S, in equilibrium with elemental Hg, solid BeS from the Materials Project and solid HgS from the Materials Project.", "In that growth, with the Fermi level at the conduction-band bottom, the formation energies, in the order in which the acceptors would pin it, are −0.99 eV for the Hg vacancy (2−), −0.80 eV for the Be vacancy (2−), 1.28 eV for the S vacancy (2−), 2.77 eV for S on Be (4−), 1.66 eV for S on Be (2−), 3.04 eV for S on Be (3−, spin 1/2), 5.13 eV for Hg on S (5−, spin 1/2), 4.16 eV for Hg on S (4−), 1.23 eV for the Be vacancy (−, spin 1/2), 3.78 eV for Hg on S (3−, spin 1/2), 1.27 eV for the Hg vacancy (−, spin 1/2), 5.22 eV for Be on S (4−), 2.78 eV for interstitial S (2−), 1.42 eV for the S vacancy (−, spin 1/2), 4.38 eV for Be on S (3−, spin 1/2), 3.27 eV for Hg on S (2−), 4.16 eV for Be on S (2−), 2.56 eV for S on Be (−, spin 1/2), 3.09 eV for Hg on S (−, spin 1/2) and 3.34 eV for interstitial S (−, spin 1/2). Where a defect costs more at a greater charge, by these energies it never takes that charge with the Fermi level in the gap. Around the Hg vacancy (2−), its 4 nearest S (at first 2.56 Å away) move about 0.1 Å inwards.", "HSE06 often falls short in a gap this wide. DD-RSH-CAM, a hybrid whose exact exchange follows the crystal's screening in r²SCAN, puts the band edges 2.8 eV apart, by our DFT code and without spin–orbit coupling. With its edges in place of HSE06's, the same defects would give a p-type limit of 0.25 eV and an n-type limit of 0.67 eV. In our tests on four oxides and nitrides, published n-type limits lay within about 0.2 eV of DD-RSH-CAM's, and three p-type ones between the two hybrids'.", "S on Hg (4+), Hg on S (4+) and Hg on S (3+) are left out, since each doesn't hold that charge here, and takes electrons from the valence band or from distant atoms. Be on S (−) is left out, since it doesn't hold that charge here, and gives electrons to the conduction band or to distant atoms. Whether a defect holds a charge was tested only in PBEsol or r²SCAN, so a state that is left out might be held with the Fermi level between r²SCAN's band edge and HSE06's. The p-type limit lies beyond r²SCAN's own band edge, so such a state could pin the Fermi level sooner. A hole or an electron in a wide orbital that is made of a band's own states is taken to move with that band's edge from r²SCAN to HSE06. The formation energies above include that change, which is 0.40 eV for S on Hg (3+, spin 1/2), 0.40 eV for the Hg vacancy (−, spin 1/2) and 0.40 eV for the Be vacancy (−, spin 1/2)."]}, "run_times": {"this_property": ["Our DFT code, r²SCAN single point (8 atoms, 75 k-points): 5 s on 4 vCPUs (Intel Xeon).", "Our DFT code, HSE06 single point with band energies (8 atoms, 75 k-points, bands at 1 k-point): 31 s on 16 vCPUs (Intel Xeon).", "Our DFT code, r²SCAN single point with band energies (8 atoms, 147 k-points, bands at 4 k-points): 4 s on 4 vCPUs (AMD EPYC 9R45).", "Our DFT code, r²SCAN DFPT Γ-point phonons, permittivity and Born charges with their ground state (8 atoms, 5×5×5 k-mesh, further k-points of its own for the field's response): 23 s on 16 vCPUs (AMD EPYC).", "Our DFT code, r²SCAN DFPT Γ-point phonons with their ground state (8 atoms, 432 k-points): 28 s on 16 vCPUs (AMD EPYC).", "pydefect, finite-size charge corrections, 96 runs: 2 to 6 s each on 4 vCPUs, summing to 4.9 min.", "Our DFT code, r²SCAN DFPT permittivity and Born charges with their ground state (8 atoms, 5×5×5 k-mesh, further k-points of its own for the field's response): 12 s on 16 vCPUs (AMD EPYC).", "Our DFT code, RPA@r²SCAN dielectric matrix at one q-point with its ground state (8 atoms, 4 k-points, 641 empty bands, 150 eV screening cutoff): 10 s on 16 vCPUs (AMD EPYC).", "Our DFT code, DD-RSH-CAM single point (8 atoms, 75 k-points): 21 s on 16 vCPUs (AMD EPYC).", "Our DFT code, DD-RSH-CAM's screened stand-in single point with band energies (8 atoms, 75 k-points, bands at 1 k-point): 25 s on 16 vCPUs (Intel Xeon).", "Its runs, timed or not, include those on the perfect crystal, and any on an element, but not those behind its hull of competing phases."]}}